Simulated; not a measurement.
{"film": "amorphous In–Ge oxide (In:Ge = 5:1)", "defect": "a proton", "series": "Protons in whole cells of amorphous oxides, from film to film", "method": "Plane-wave PAW DFT in our DFT code, at the one k-point (¼, ¼, ¼) and at the film's own fixed lattice. r²SCAN found the structures, with the middle of a smooth cutoff at 330 eV in the searches and then at 540 eV. HSE06, DD-PBE0 and HISS are single points at those structures, at 510 eV. DD-PBE0 has 1/ε∞ = 0.26 of exact exchange, by the film's calculated ε∞, and HISS is a double range-separated hybrid. An even number of electrons was relaxed without spin, and then tested for a lower magnetic state in r²SCAN, but not in the hybrids. \"HSE06, relaxed\" has each structure converged again in HSE06. The search alone was at the k-point (½, ½, ½). A site is named by the metals about its O in the perfect film. The proton was relaxed from three starts on every O, and from more on the lower ones, with no anneal of the film. The hydride was relaxed in holes throughout the cell, and again about the lowest. A minimum or a hop wasn't kept if its atoms that move over 0.5 Å are 20 or more, and form a chain across the cell, and so join their own images. A glass can relax for good when it's disturbed. So at low or limiting minima the defect was undone and the film relaxed, and any gain of over 0.05 eV was added back there, and at each minimum that is nearer to that film than to the first. That test can miss a gain, so a low site may still owe some of its depth to one. It can also find a gain that a form hadn't taken, which puts that form too high. At −1, H was also searched throughout the cell as a hydroxyl beside two electrons that metals trap, mostly by drawing two metals together as the O between them made way, or by making room for a lone pair on any Sn, Sb or Ge. That search was at (¼, ¼, ¼), and passed over any form whose undoing left the glass itself lower. Each such form has its own correction for images. It had no hops, so how fast it arises is unknown. Hops between those minima were then tried in rounds, the likeliest to carry the flow first, by nudged elastic bands or from guessed saddles, and each saddle was converged and relaxed down both sides. It gets the lesser of their gains, and lies no lower than either. A converged elastic band also joins its own ends, at its top, and a low one that failed to was run longer, with twice the images. A band can step over a narrow saddle or a gain, or pass through a minimum or a hop that spans the cell, and so may join its ends too low. The search paired only minima whose O lie within 3.5 Å in the perfect film, and tried at most two hops between two O. But the film can shift two O together, so a last stage also allowed pairs whose O lie further apart, and any hop that was guessed to be low. It tried those that were likely to lower the way across, in up to six rounds. The long-range barrier is the top of the lowest way that was found from a site to its own periodic image, over the cell's lowest site, without the zero-point energy. The diffusivity D is that of one defect in equilibrium on the whole periodic network, as the mean of three axes. The search aims at the lowest way in any direction, so D is often that of one channel, which repeats from cell to cell. Rates are from harmonic transition-state theory with quantum modes and no thermal expansion, times Skodje and Truhlar's tunnelling factor for a parabolic barrier. A prefactor is one saddle's rate divided by exp(−barrier/kT), so it includes the zero-point energy, which the barrier leaves out. Every method's rate has r²SCAN's prefactor, in which any other mode within 15 cm⁻¹ of zero counts as 15. The modes are the whole cell's, at the search's settings. A site's share of the time includes its vibrations' free energy, and a rate from the lowest site counts only for that site's share. Only the sites and saddles that matter most were converged at 540 eV, and have their own hybrids and modes. The rest keep the search's energies, moved as those moved on average, though a hybrid can reorder them by a few tenths of an eV. A step's free energy is never taken as lower than that of either end. Where unconverged minima more than halved D in that way, the weightiest were converged too. A missed hop would make D too low, and a missed deeper site too high. A real film also has rarer and deeper sites than one cell, and other defects that trap, so fewer defects should move more slowly there. A formation energy has the Fermi level at the same method's conduction edge, with the atoms at rest, counts O from ½O₂ and H from ½H₂, and has Kumagai and Oba's correction for a charge's images, as the mean over the cell's converged structures at that charge. The level is the Fermi level at which the lowest forms that were found at the two charges tie, wherever they lie in the cell. It's counted from that edge, so one in the gap is negative. D at the edge is for the Fermi level at the conduction edge, if the proton freely becomes the cell's lowest hydride or, where that was searched, its lowest hydroxyl beside two trapped electrons, which are assumed not to move. It counts H's own three modes in each. A hydride can in fact hop, which may raise it by several decades where the (+1/−1) level is in the gap, while a lower form at −1 would lower it. A metal counts as bonded to O and to H within 2.65 and 2.45 Å for In and 2.35 and 2.1 Å for Ge. A bond to O is broken or made if it passes that by 0.15 Å on both sides. Each quantity is over those cells that have it. Without the gains that were added back, r²SCAN's mean barrier in the search would be 1.22 eV and not 1.16.", "film's_making": "The film is modelled by 6 cubic and periodic cells of 155 atoms, with no surface and no hydrogen of their own. They're fully oxidised (In at +3, Ge at +4), so no cation dopes them, and they have no carriers. A learned potential cooled each from a melt, at 30 K/ps from 1,900 to 700 K, at no pressure. Its cations began mixed at random, and cells so small can't show whether they would separate. 1 more of this film's cells was dropped for beginning to crystallise. r²SCAN relaxed the cells to zero pressure, though a cube keeps a shear stress, mostly of 1 to 2 GPa, and aged them: it put a vacancy (neutral, and +2) or a proton at each O, or a hydride beside each metal atom, relaxed, undid that and relaxed again, and kept forms that were over 0.04 eV lower with no O–O or metal–metal bond. A wider search can still find lower ones. A sputtered or ALD film isn't made so, and its structure may differ.", "known_errors": {"sites": "The following tests are of the same methods in amorphous In–Ga–Zn oxides, and not in this film. In six cells of different compositions, r²SCAN's search for the proton went on with more starts at every O and about 70% more hops, which lowered the lowest site in one, by 0.06 eV. An anneal by a learned potential, of 32 ps at up to 900 K, then led to a deeper site in two, by 0.12 and 0.18 eV (9 and 15% of the long-range barrier), or in all six, by up to 0.5, if changes that span the cell count. None of those cells was of lowered density. Some of a site's depth in a hybrid may be a gain of the film's that r²SCAN lacks. The remaining tests were of defects at single sites in such films. Forms in five compositions were relaxed again in cells eight times as large, in r²SCAN at the lower cutoff and with no new search. Some bare vacancies then gave their electrons to the band, and fell by 0.4 to 1.5 eV (30% of r²SCAN's gap or more), so the small cell can hold forms that a film wouldn't. They were all three neutral ones whose filled level lay within 0.3 eV of the conduction edge, three of 13 from there to 0.7, and seven of nine at +1 within 0.6, but none of 13 deeper forms. With electrons kept at the defect, 39 levels moved by 0.05 eV (root mean square; 4% of that gap), and 81 formation energies by 0.06, but 20 others, in which more than five atoms move over 0.5 Å, by 0.18 (15%). At the same structures, 16 r²SCAN levels differed in VASP by 0.04 eV, and 40 formation energies by 0.07 (root mean squares; 3 and 5% of the gap). From each method's conduction edge, 29 levels lay on average 0.57 eV higher in r²SCAN than in the RPA with G₀W₀'s edge, and 0.40 higher in HSE06 (19 and 14% of G₀W₀'s gap). DD-PBE0's and HISS's differed from the RPA's by 2 and 5% of it (root mean squares), though their gaps are 17% wider. Those tests were made before the hydroxyl was searched at −1. With about twice the starts its energy stayed within 0.05 eV at 17 of 24 sites, fell at six, by up to 0.3 eV (about 25% of r²SCAN's gap), and rose at one, by 0.4. A site then also starts from the whole cell's other minima, which lowered about one in eight, by a median of 0.3 eV and up to 1.2. Others may be missed by as much. In cells eight times as large, 20 forms with two electrons trapped beside one H were relaxed again too. Five of the nine whose filled level lay over r²SCAN's conduction edge or within 0.3 eV of it gave them to the band, but none of 11 deeper ones. With their electrons kept, their levels moved by 0.05 eV (root mean square; 3% of r²SCAN's gap). With the hydroxyl, 13 r²SCAN levels differed in VASP by 0.02 eV (2% of the gap), and 11 lay on average 0.57 eV over the RPA's, HSE06's 0.36 over, DD-PBE0's 0.04 under and HISS's 0.06 over (19, 12, 1 and 2% of G₀W₀'s gap). The correction for images puts its whole charge at the H, which by a model of two point charges lowers its level by about 0.02 eV.", "diffusion": "The following tests are of the same methods in amorphous In–Ga–Zn oxides, and not in this film. In six cells of different compositions, r²SCAN's search went on with more starts at every O and about 70% more hops, but within its limits on which minima it pairs. That moved the barrier by at most 0.04 eV (3%), and D at 300 °C by at most 0.4 of a decade. An anneal by a learned potential, of 32 ps at up to 900 K, then led to a deeper site in two, by 0.12 and 0.18 eV (9 and 15% of the barrier, and about a decade in D), or in all six, by up to 0.5, if changes that span the cell count. In 14 cells the lowest site and the two weightiest saddles were converged again in a cell eight times as large, in r²SCAN at the lower cutoff and with no new search. The heights of 27 saddles moved by 0.12 eV (root mean square; 9% of the mean barrier), and by up to 0.3, while 1 didn't converge. None of those cells was of lowered density. Some of a site's depth in a hybrid may be a gain of the film's that r²SCAN lacks. The remaining tests were of single hops in such films. At the full cutoff and with opposite finite differences, 12 hops' r²SCAN prefactors moved by 0.08 of a decade (root mean square; 20%), but the harmonic approximation itself wasn't tested. At the same structures, 31 r²SCAN barriers differed in VASP by 0.05 eV (root mean square; 6%). Against the RPA at the same structures, 36 barriers of defects with H were on average 12% lower in r²SCAN, and 7 to 8% in HSE06 and DD-PBE0, while HISS's scattered by 12%. For 24 of bare vacancies, the root mean square difference was 5% in HSE06 and DD-PBE0, 10% in r²SCAN and 14% in HISS."}, "lab_check": {"sites": "Nothing that this method gives for defects in this film has been checked against measurements. Against six measured amorphous oxides with Sn or Mg, HSE06's gaps were on average 31% too narrow, and HISS's and DD-PBE0's 12 and 15% off (root mean squares). What follows is of the same method in oxides of In, Ga and Zn alone. We found no measured thermodynamic level or formation energy of this defect in an amorphous film, so those and their trends with composition are unchecked. r²SCAN and HSE06 make H a shallow donor in crystalline ZnO, In₂O₃ and β-Ga₂O₃, as H or muonium is observed to be, while DD-PBE0 and HISS put its (+1/−1) level 0.3 eV under β-Ga₂O₃'s conduction edge. In dense amorphous InGaZnO₄ each method makes the lowest H⁺ stabler than the lowest H⁻ up to the conduction edge, in all eight cells, and in HSE06 no neutral atom was stable at any of 58 sites, as measured carriers and muons imply. A hydroxyl beside two trapped electrons, which was searched after that check, is stabler than the cell's lowest H⁺ at the edge in one of them in DD-PBE0 and HISS, and in none in r²SCAN or HSE06. With no bar set, H⁻'s filled level there (at the 50 or so sites where it stood out from the valence band) was on average 27% shallower in HSE06 than a measured state that grows with H but may be OH's, and 3 to 6% deeper in HISS and DD-PBE0. Five of hydrogen's harmonic wavenumbers in crystalline ZnO and In₂O₃ were 5.3% from measured ones in r²SCAN (root mean square, with the stretches' anharmonicity taken out), which just misses our bar of 5%. HSE06's gap of amorphous InGaZnO₄ is 21% under measured ones, and DD-PBE0's and HISS's are 8 to 9% over.", "diffusion": "Nothing that this method gives for defects in this film has been checked against measurements. Against six measured amorphous oxides with Sn or Mg, HSE06's gaps were on average 31% too narrow, and HISS's and DD-PBE0's 12 and 15% off (root mean squares). What follows is of the same method in oxides of In, Ga and Zn alone. For H⁺ in crystalline In₂O₃, HSE06's diffusivity at 450 °C was 6 times the measured one, within our bar of 30 times, but its activation energy was 44% (0.21 eV) too high, which misses our bar of 25%. In amorphous InGaZnO₄, HSE06's diffusivity (a geometric mean of eight cells) was off from four measured ones by a factor of 12 (from the logarithms' root mean square), within the bar of 30, being about 12 times too low at 100 °C and 19 times too high at 400. Its activation energy was 54% (0.44 eV) over the slope through those four, which misses the bar of 25%, and the other methods' were 46 to 68% over. The search was widened after the first comparison, in which HSE06 had a factor of 14 and 61%. The four are from one study, by way of a later paper's figure, of films rich in H whose ratio we took to be 1:1:1, and don't lie on one line: deuterium's slope up to 200 °C is 0.89 eV, and H's from 300 °C is 1.29. In crystalline ZnO, where we set no bar as measured slopes disagree, HSE06's diffusivity at 300 °C was about 85 times two measured ones, which traps may lower. Models of films' anneals and transistors' drift that were built on like calculations have missed their tests against measurements."}, "density_g/cm³": 6.45, "cells": 6, "the level (+1/−1) between a cell's lowest forms, with H⁻ alone at −1, from the conduction edge, in eV": {"cells": 6, "mean": {"HISS": 0.84}, "standard_deviation": {"HISS": 0.19}, "least": {"HISS": 0.72}, "most": {"HISS": 1.21}}, "the level (+1/−1) between a cell's lowest forms, with the lower of H⁻ and a hydroxyl beside two trapped electrons, from the conduction edge, in eV": {"cells": 6, "mean": {"HISS": 0.5}, "standard_deviation": {"HISS": 0.19}, "least": {"HISS": 0.29}, "most": {"HISS": 0.85}, "note": "In 3 of those cells it rests on a trap that is shallow in r²SCAN, and half or more of such forms ionised in a larger cell of an In–Ga–Zn oxide."}, "a cell's lowest formation energy at charge +1, with the Fermi level at the conduction edge, in eV": {"cells": 6, "mean": {"HISS": -1.1}, "standard_deviation": {"HISS": 0.28}}, "a cell's lowest formation energy at charge −1 as H⁻, with the Fermi level at the conduction edge, in eV": {"cells": 6, "mean": {"HISS": 0.58}, "most": {"HISS": 0.83}}, "the long-range barrier at charge +1, in eV": {"cells": 6, "mean": {"HISS": 1.27}, "least": {"HISS": 1.03}}, "D's activation energy from 100 to 400 °C, in eV": {"cells": 6, "mean": {"HISS": 1.18}, "standard_deviation": {"HISS": 0.2}, "least": {"HISS": 0.83}}, "the formation energy at charge +1 at the top of the lowest way of hops across a cell, with the Fermi level at the conduction edge, in eV": {"cells": 6, "mean": {"HISS": 0.17}, "standard_deviation": {"HISS": 0.14}, "least": {"HISS": -0.05}, "most": {"HISS": 0.37}}, "log10 of D, in cm²/s, at 100 °C": {"cells": 6, "mean": {"HISS": -17.6}, "standard_deviation": {"HISS": 2.6}}, "log10 of D, in cm²/s, at 200 °C": {"cells": 6, "mean": {"HISS": -14.2}, "standard_deviation": {"HISS": 2.0}}, "log10 of D, in cm²/s, at 300 °C": {"cells": 6, "mean": {"HISS": -12.0}, "standard_deviation": {"HISS": 1.7}}, "log10 of D, in cm²/s, at 400 °C": {"cells": 6, "mean": {"HISS": -10.5}, "standard_deviation": {"HISS": 1.5}}, "log10 of D at the edge, in cm²/s, at 100 °C": {"cells": 6, "mean": {"HISS": -17.6}, "standard_deviation": {"HISS": 2.6}}, "log10 of D at the edge, in cm²/s, at 200 °C": {"cells": 6, "mean": {"HISS": -14.2}, "standard_deviation": {"HISS": 2.0}}, "log10 of D at the edge, in cm²/s, at 300 °C": {"cells": 6, "mean": {"HISS": -12.0}, "standard_deviation": {"HISS": 1.7}}, "log10 of D at the edge, in cm²/s, at 400 °C": {"cells": 6, "mean": {"HISS": -10.5}, "standard_deviation": {"HISS": 1.5}}}